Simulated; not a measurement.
{"reaction": "[InCl2(OAc)]2 → 2 InCl2(OAc)", "what": "Splitting the dimer of (acetato)dichloroindium, in the gas", "ligands": {"OAc": "acetato"}, "about": "Each species is calculated as one uncharged molecule in vacuum, in its lowest form found, whatever its form in a real solid, liquid or vapour. Molecules are chosen to fill series, and some have never been made.", "series": ["Splitting the dimer of MCl2(OAc), in the gas", "Splitting the dimer of InCl2Z, in the gas"], "method": {"program": "The DFT code, in Gaussian basis sets, with all electrons and scalar relativity (X2C).", "structures": "Shapes, conformers and spins were searched with the learned potential OrbMol-v2. The lowest few of each spin were then relaxed in PBE0-D3(BJ), which also gave the harmonic vibrations. That used x2c-TZVPPall on C and H, and the energies' basis on other atoms.", "energies": "Single points on those structures, each with a search for lower electronic states, in x2c-TZVPPall (quadruple zeta from K on) with added diffuse functions, and with no counterpoise correction. Open shells are unrestricted, and so is a singlet where that lowers it. Each species has the spin that is lowest in ωB97M-V, which is the main method. ωB97M(2) is a double hybrid.", "CCSD(T)": "On restricted Hartree–Fock orbitals, in x2c-TZVPPall, plus MP2's change on going to x2c-QZVPPall with added diffuse functions. Hf to Hg instead have cc-pwCVTZ-PP and cc-pwCVQZ-PP, with core potentials. The valence is correlated, with any shells just under it, and the rest is frozen. It isn't extrapolated to a complete basis.", "thermal_terms": "An ideal gas at 1 bar, of rigid rotors with PBE0-D3(BJ)'s unscaled harmonic vibrations. The entropy of modes under about 100 cm⁻¹ is damped by Grimme's formula. Only one conformer counts, so entropies and free energies of floppy molecules are rough. All the methods share these terms, and the spin–orbit shift.", "charges_and_bond_orders": "Intrinsic charges and spin populations come from the DFT code's own form of intrinsic atomic orbitals, and bond orders are Wiberg–Mayer indices in similar orbitals.", "spin_orbit_coupling": "Its shift is that of self-consistent two-component PBE0, in a triple-zeta basis with spin–orbit core potentials on heavy atoms. A light degenerate radical has its first-order lowering instead, and a free F, Cl or Br atom has its hydride's shift plus that lowering (an atom's from the DFT code's built-in PBE atom)."}, "check_against_measurements": "This reaction counts as unchecked, as the check had too few cases like it. On 20 measured enthalpies of splitting dimers (halides of Li, Na, K, Al, Ga, In, Sn and Fe, and Al2Me6), ωB97M-V is off by a mean of 5 kJ/mol (3.1%), and passes the marks that were set beforehand.", "check_of_the_search": "Of 139 random reactions that were searched again, with 2.5 times the effort and other random starts, 0 of 263 species and 2 of 32 saddles came out over 4 kJ/mol lower. The largest fall in a barrier was 41 kJ/mol (13%). The reaction enthalpies moved by a mean of 0.1 kJ/mol (0.04%). That leaves out 1 whose repeat hadn't ended.", "products_less_reactants": {"enthalpy_at_298_K_kJ_per_mol": {"ωB97M-V": 107.6, "PBE0-D3(BJ)": 98.7, "r²SCAN-D4": 101.6, "ωB97M(2)": 103.3, "CCSD(T)": 105.0}, "agreement": "The 5 values agree on its sign. They span 9 kJ/mol, or 8% of ωB97M-V's.", "its_parts_kJ_per_mol": {"ωB97M-V electronic energy": 112.6, "spin–orbit shift": -0.1, "PBE0-D3(BJ) zero-point energy": -2.9, "heating to 298 K": -2.0}, "PBE0-D3(BJ)_entropy_at_298_K_J_per_mol_K": 176, "ωB97M-V_Gibbs_energy_at_1_bar_kJ_per_mol": {"298 K": 55, "500 K": 17, "700 K": -20}, "D3(BJ)_dispersion's_part_of_PBE0's_value_kJ_per_mol": 26.0}, "ceilings_on_the_rate": {"method": "A rough ceiling, as no path was searched: the equilibrium constant, times the rate at which the two products would rejoin if every collision of hard spheres 5 Å across did so, and at most kT/h. A barrier to rejoining, a change of spin or the need to line up makes the real rate lower, perhaps by powers of ten. It's the forward rate alone, in the high-pressure limit, so a small molecule at a reactor's pressure can be far slower, and a surface far faster. The rates aren't checked against measurements, and an error of 10 kJ/mol changes one 8-fold at 300 °C. The methods share their entropies, whose error can be tenfold too, and isn't in the spread.", "200 °C": {"log10_of_the_rate_per_s": {"ωB97M-V": 6.8, "PBE0-D3(BJ)": 7.8, "r²SCAN-D4": 7.5, "ωB97M(2)": 7.3, "CCSD(T)": 7.1}, "spread_across_methods_in_powers_of_ten": 1.0, "in_ωB97M-V": {"set_by": "the products' parting", "ΔH_kJ_per_mol": 105, "log10_of_the_prefactor_of_exp(−ΔH/RT)_per_s": 18.4}}, "300 °C": {"log10_of_the_rate_per_s": {"ωB97M-V": 8.9, "PBE0-D3(BJ)": 9.7, "r²SCAN-D4": 9.4, "ωB97M(2)": 9.3, "CCSD(T)": 9.1}, "spread_across_methods_in_powers_of_ten": 0.8, "in_ωB97M-V": {"set_by": "the products' parting", "ΔH_kJ_per_mol": 103, "log10_of_the_prefactor_of_exp(−ΔH/RT)_per_s": 18.3}}, "400 °C": {"log10_of_the_rate_per_s": {"ωB97M-V": 10.3, "PBE0-D3(BJ)": 11.0, "r²SCAN-D4": 10.8, "ωB97M(2)": 10.7, "CCSD(T)": 10.5}, "spread_across_methods_in_powers_of_ten": 0.7, "in_ωB97M-V": {"set_by": "the products' parting", "ΔH_kJ_per_mol": 101, "log10_of_the_prefactor_of_exp(−ΔH/RT)_per_s": 18.2}}}, "species": [{"species": "[InCl2(OAc)]2", "name": "(acetato)dichloroindium dimer", "formula": "C4H6Cl4In2O4", "spin": "singlet", "starts_relaxed": {"by the learned potential": 72, "by DFT, until clearly higher": 5}, "in_PBE0-D3(BJ)": {"bonds_to_the_centre": [{"ligand": "Cl", "count": 2, "distances_Å": {"In–Cl": 2.302}, "bond_order": 0.91, "relaxed_force_constant_N_per_m": 225, "ligand's_intrinsic_charge_e": -0.36}, {"ligand": "Cl", "count": 2, "distances_Å": {"In–Cl": 2.313}, "bond_order": 0.88, "relaxed_force_constant_N_per_m": 212, "ligand's_intrinsic_charge_e": -0.38}, {"ligand": "OAc", "count": 1, "binds": "bridging", "distances_Å": {"In–O": [2.09, 2.174]}, "sum_of_those_bonds'_orders": 0.86, "ligand's_intrinsic_charge_e": -0.4}, {"ligand": "OAc", "count": 1, "binds": "bridging", "distances_Å": {"In–O": [2.152, 2.273, 2.309]}, "sum_of_those_bonds'_orders": 0.91, "ligand's_intrinsic_charge_e": -0.36}], "angles_degrees": {"Cl–In–Cl": [124], "Cl–In–O": [104, 106, 109, 113], "O–In–O": [97]}, "distance_between_the_centres_Å": 3.929, "bond_order_between_the_centres": 0.0, "centre's_charge_e": {"intrinsic": 1.13, "Bader": 1.8}, "dipole_moment_D": 1.88, "highest_filled_level_eV": -9.01, "orbital_gap_eV": 6.87, "zero_point_energy_kJ_per_mol": 285.0, "entropy_at_298_K_J_per_mol_K": 643, "strongest_harmonic_infrared_bands_[cm⁻¹,km/mol]": [[1364, 171], [1429, 335], [1506, 216], [1602, 615], [1690, 378]], "atoms_Å": "In 0.000 0.000 0.000; Cl 2.064 -0.973 -0.308; Cl -0.775 1.788 -1.247; O -0.889 -1.931 2.257; C -1.669 -2.059 1.283; C -2.795 -3.031 1.365; O -1.550 -1.386 0.211; H -3.524 -2.624 2.071; H -2.432 -3.971 1.779; H -3.265 -3.183 0.399; In -0.747 -0.440 3.832; Cl -3.030 -0.137 4.109; Cl 0.859 -1.371 5.187; O -0.020 0.730 2.024; C 0.162 1.829 2.706; C 0.671 3.042 2.021; O -0.099 1.775 3.909; H 1.678 2.841 1.650; H 0.045 3.265 1.155; H 0.693 3.881 2.708"}}, {"species": "InCl2(OAc)", "name": "(acetato)dichloroindium", "formula": "C2H3Cl2InO2", "spin": "singlet", "starts_relaxed": {"by the learned potential": 24, "by DFT, until clearly higher": 1}, "in_PBE0-D3(BJ)": {"bonds_to_the_centre": [{"ligand": "Cl", "count": 2, "distances_Å": {"In–Cl": 2.3}, "bond_order": 0.92, "relaxed_force_constant_N_per_m": 228, "ligand's_intrinsic_charge_e": -0.36}, {"ligand": "OAc", "count": 1, "binds": "by 2 of its 2 possible donor atoms", "distances_Å": {"In–O": [2.17, 2.171]}, "sum_of_those_bonds'_orders": 0.76, "ligand's_intrinsic_charge_e": -0.44}], "angles_degrees": {"Cl–In–Cl": [124], "Cl–In–O": [114], "O–In–O": [60]}, "centre's_charge_e": {"intrinsic": 1.16, "Bader": 1.76}, "dipole_moment_D": 3.5, "highest_filled_level_eV": -9.13, "orbital_gap_eV": 7.02, "zero_point_energy_kJ_per_mol": 141.1, "entropy_at_298_K_J_per_mol_K": 409, "strongest_harmonic_infrared_bands_[cm⁻¹,km/mol]": [[396, 72], [731, 66], [1446, 64], [1520, 240], [1571, 218]], "atoms_Å": "In 0.000 0.000 0.000; Cl 1.944 0.508 -1.119; Cl -1.760 1.463 0.227; O 0.271 -1.324 1.698; C -0.222 -2.286 1.035; C -0.384 -3.627 1.658; O -0.598 -2.081 -0.158; H -1.383 -3.674 2.098; H 0.346 -3.770 2.450; H -0.309 -4.406 0.903"}}], "notes_on_the_results": {"remarks": ["The dimer is bridged by 2 OAc."]}, "run_times": ["search over shapes, conformers and spins, with the learned potential OrbMol-v2, 2 runs (10 to 20 atoms): 41 to 363 s each on 4 vCPUs (AMD EPYC).", "PBE0-D3(BJ) relaxations and vibrations, in the DFT code (20 atoms): 1,399 s on 16 vCPUs (AMD EPYC).", "single points in four functionals, with PBE0's charges and bond orders, in the DFT code (20 atoms): 212 s on 16 vCPUs (AMD EPYC).", "PBE0-D3(BJ) relaxations and vibrations, in the DFT code (10 atoms): 297 s on 4 vCPUs (AMD EPYC).", "single points in four functionals, with PBE0's charges and bond orders, in the DFT code (10 atoms): 131 s on 4 vCPUs (AMD EPYC).", "PBE0 single points without and with spin–orbit coupling, in the DFT code (20 atoms): 58 s on 8 vCPUs (AMD EPYC).", "CCSD(T) in a triple-zeta basis, and MP2 in a quadruple-zeta one, in the DFT code (20 atoms): 36 s on one H200.", "PBE0 single points without and with spin–orbit coupling, in the DFT code (10 atoms): 17 s on 4 vCPUs (AMD EPYC).", "CCSD(T) in a triple-zeta basis, and MP2 in a quadruple-zeta one, in the DFT code (10 atoms): 80 s on 16 vCPUs (AMD EPYC)."]}